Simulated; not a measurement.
{"formula": "AgAlSeS", "space_group": "Cc", "property": "point defect", "of": {"defect": "S vacancy"}, "method": {"name": "DD-RSH-CAM supercell at one k-point, with the atoms held where r²SCAN left them after a search in PBEsol, and corrected for its size", "program": "VASP 6.6.1, with our DFT code for the band gap and the permittivities, and pydefect 0.10.1 for the correction", "known_error": "Seven anion vacancies' levels were 0.2 eV from measured ones on average."}, "notes": ["Charges from +2 to −2 were calculated, in a supercell of 48 atoms whose images lie 10.7 Å apart. There, at one mean-value k-point, away from Γ, VASP relaxed 13 defect structures with PBEsol, and then, with r²SCAN, the best at each charge that the defect held. A relaxation stops, often at its first step in the second functional, once it is predicted to gain under 4 meV more in the first or 8 meV in the second, and that gain is counted. One that runs out of steps may have up to 50 meV left. The size correction (after Kumagai and Oba) uses a static permittivity of 7.8 to 8.3 by axis.", "Only the nearest neighbours are listed, so longer bonds may be left out.", "The remaining notes are on the crystal's structure and ground state.", "r²SCAN puts Cu's and Ag's filled d levels too high, so such a compound's gap is typically 0.6 to 1.1 eV too narrow, and can close."], "caution": "Some of these results are doubtful; see the notes after them.", "structure": {"cell": {"a": 8.291, "b": 8.303, "c": 6.677, "beta": 127.36}, "sites": [["Ag", "4a", 0, 0.1414, 0], ["Al", "4a", 0.016, 0.3799, 0.5011], ["Se", "4a", 0.1545, 0.1399, 0.747], ["S", "4a", 0.1173, 0.4013, 0.2543]], "relaxed_in": "r²SCAN", "starting_structure": "a calculated one, made by putting other elements into a structure from the Materials Project or the Crystallography Open Database and relaxing it with the learned potential PET-OMat"}, "values": {"host_band_gap_eV": 3.32, "stable_charges": [2, 0, -1, -2], "transition_levels": [{"charges": "+2/0", "above_valence_band_eV": 1.32, "below_conduction_band_eV": 2.01}, {"charges": "0/-1", "above_valence_band_eV": 2.74, "below_conduction_band_eV": 0.58}, {"charges": "-1/-2", "above_valence_band_eV": 3.24, "below_conduction_band_eV": 0.08}]}, "ground_state": {"method": "r²SCAN", "program": "our DFT code", "energy_above_hull_meV_per_atom": 4, "magnetic_order": "none"}, "notes_on_the_results": {"notes": ["VASP then ran DD-RSH-CAM on six of the defect's structures and on the perfect cell, with the atoms held. Those are the states that were stable in r²SCAN or might become so, and the hybrid hasn't tested any other charge. The valence-band top is the perfect cell's highest level, moved by r²SCAN's step from its k-point to the true top, and the gap of 3.3 eV is DD-RSH-CAM's by our DFT code. DD-RSH-CAM's share of exact exchange falls from 100% at short range to 18% at long range, which is the inverse of the crystal's electronic permittivity, and is half way between at 0.4 Å.", "As the Fermi level rises through the gap, the defect's charge goes from +2 to 0, then −1, then −2. (+2/0) lies 1.32 eV above the valence-band top and 2.01 eV below the conduction-band bottom. It takes more than one electron at once (negative U), and there the charge +1 lies 0.94 eV higher. (0/−1) lies 2.74 eV above the valence-band top and 0.58 eV below the conduction-band bottom. (−1/−2) lies 3.24 eV above the valence-band top and 0.08 eV below the conduction-band bottom.", "Counting from the valence-band top, the study from r²SCAN's energies, in HSE06's gap of 2.7 eV, has (+2/0) at 0.79 eV; (0/−1) at 2.32 eV. That puts (+2/0) 1.89 eV and (0/−1) 0.36 eV below HSE06's conduction-band bottom.", "At a charge of +2, its 2 nearest Al (at first 2.27 Å away) move about 0.9 Å outwards, and its 2 nearest Ag (at first 2.55 Å away) move about 0.8 Å outwards. At a charge of 0, one Ag atom nearby moves 1.2 Å towards the site, and then has 1 Ag at 2.68 Å, 1 Se at 2.76 Å, 2 Al at 2.86 Å and 1 S at 2.95 Å, while one other Ag atom moves 1.1 Å towards the site. At a charge of −1, with one unpaired electron and 76% of the atoms' spin on two Al, two Ag, one Se and one S, one Ag atom nearby moves 1.3 Å towards the site, and then has 2 Al at 2.60 to 2.90 Å, 1 Ag at 2.70 Å, 1 Se at 2.77 Å and 1 S at 3.13 Å, while one other Ag atom moves 1.2 Å towards the site. At a charge of −2, one Ag atom nearby moves 1.3 Å towards the site, and then has 2 Al at 2.47 to 2.91 Å, 1 Ag at 2.77 Å and 1 S at 2.93 Å, while one other Ag atom moves 1.2 Å towards the site.", "That near the conduction-band bottom, and at so high a charge, (−1/−2) may not lie in the gap at all, given the error of the correction for the cell's size."]}, "run_times": {"this_property": ["Our DFT code, r²SCAN DFPT permittivity and Born charges with their ground state (8 atoms, 80 k-points, further k-points of its own for the field's response): 33 s on 16 vCPUs (AMD EPYC).", "Our DFT code, RPA@r²SCAN dielectric matrix at one q-point with its ground state (8 atoms, 4 k-points, 762 empty bands, 150 eV screening cutoff): 25 s on 16 vCPUs (AMD EPYC).", "Our DFT code, DD-RSH-CAM single point (8 atoms, 60 k-points): 80 s on 16 vCPUs (AMD EPYC).", "Our DFT code, DD-RSH-CAM's screened stand-in single point with band energies (8 atoms, 60 k-points, bands at 3 k-points): 55 s on 16 vCPUs (AMD EPYC).", "Our DFT code, r²SCAN single point (8 atoms, 60 k-points): 10 s on 4 vCPUs (AMD EPYC).", "Our DFT code, HSE06 single point with band energies (8 atoms, 60 k-points, bands at 3 k-points): 54 s on 16 vCPUs (AMD EPYC).", "Our DFT code, r²SCAN single point with band energies (8 atoms, 5×5×5 k-mesh, bands at 4 k-points): 14 s on 4 vCPUs (AMD EPYC).", "Our DFT code, r²SCAN DFPT Γ-point phonons, permittivity and Born charges with their ground state (8 atoms, 80 k-points, further k-points of its own for the field's response): 42 s on 16 vCPUs (AMD EPYC).", "pydefect, finite-size charge corrections, 22 runs: 2 to 4 s each on 4 vCPUs, summing to 54 s.", "Its runs, timed or not, include those on the perfect crystal, and the semilocal search for the defect's structures."]}}